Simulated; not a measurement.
{"formula": "Fe3Ir13", "space_group": "Amm2", "property": "magnetic ground state among collinear orders", "method": {"name": "r²SCAN", "program": "dft", "known_error": "On metals of V to Ni other than oxides and halides in our tests, it told rightly whether a magnet has a net moment or is an antiferromagnet in 82 of 96, made strong magnets' net moments 14% too large on average, and gave moments to 13 of 22 that have no magnetic order. Its competing phases and elements may have used any of our builds. Put on one zero, their energies agreed within 0.13 meV per atom in nine of ten, but about one magnetic run in fifty ended in another state."}, "notes": ["The moments are spins alone, and a site's is that within a sphere whose radius is about 0.4 of its atom's shortest bond.", "A label such as Fe1 counts that element's sites, in the structure's order.", "The values with spin–orbit coupling rest on a further run, with no atom moved and the spins started along c. All the others leave it out.", "r²SCAN puts the magnetic metals Cr, Fe and Co too low in energy beside many of their compounds, so one that has been made can seem unstable, most of all where that element is among its competing phases.", "Plain r²SCAN's moments in the antiferromagnetic metals that we tested were about right where the measured ones are large, but 1 to 2 μB too high where those are about 2 μB or less. Plain r²SCAN also gives moments, small or large, to many metals that have no magnetic order."], "caution": "Some of these results are doubtful; see the notes after them.", "structure": {"cell": {"a": 7.654, "b": 7.569, "c": 7.679}, "sites": [["Fe", "2a", 0, 0, 0], ["Fe", "4c", 0.2519, 0, 0.2594], ["Ir", "2a", 0, 0, 0.5074], ["Ir", "2b", 0.5, 0, 0.0035], ["Ir", "2b", 0.5, 0, 0.5042], ["Ir", "4c", 0.249, 0, 0.7568], ["Ir", "4d", 0, 0.2456, 0.2536], ["Ir", "4e", 0.5, 0.2475, 0.2556], ["Ir", "8f", 0.2492, 0.2478, 0.0068]], "relaxed_in": "r²SCAN", "starting_structure": "a calculated one from the Alexandria database"}, "values": {"magnetic_order": "antiferromagnetic", "kind_of_order_is_decided_in_this_method": true, "net_moment_μB_per_formula_unit": 0.0, "site_moments_μB": {"Fe1": [3.21, -3.21], "Fe2": [3.19, -3.19], "Ir2": [0.08, -0.08], "Ir3": [0.05, -0.05], "Ir4": [0.04, -0.04], "Ir5": [0.12, -0.12], "Ir6": [0.04, -0.04], "Ir7": [0.05, -0.05]}, "with_spin_orbit": {"sizes_of_spin_moments_μB": {"Fe": 3.18}}, "without_it_on_the_same_k_points": {"sizes_of_spin_moments_μB": {"Fe": 3.2}}, "list_of_orders": [{"order": "the ground state's order (spins opposed in none of the Fe1–Fe2 pairs at 2.74 Å, none of the Fe2–Fe2 pairs at 3.78 Å and all of the Fe1–Fe2 pairs at 4.66 Å)", "energy_meV_per_magnetic_atom": -84}, {"order": "spins opposed in all of the Fe1–Fe2 pairs at 2.74 Å, none of the Fe2–Fe2 pairs at 3.78 Å and none of the Fe1–Fe2 pairs at 4.66 Å", "energy_meV_per_magnetic_atom": -52}, {"order": "spins opposed in half of the Fe1–Fe2 pairs at 2.74 Å, none of the Fe2–Fe2 pairs at 3.78 Å and half of the Fe1–Fe2 pairs at 4.66 Å", "energy_meV_per_magnetic_atom": -47}, {"order": "parallel spins", "energy_meV_per_magnetic_atom": 0}]}, "ground_state": {"method": "r²SCAN", "program": "dft", "energy_above_hull_meV_per_atom": 29}, "notes_on_the_results": {"notes": ["By their coarse meshes of k-points, the list's energies can be several meV off.", "Spins are parallel out to 3.86 Å, and opposed in all of the Fe1–Fe2 pairs at 4.63 Å and in all of the Fe1–Fe1 pairs at 5.39 Å. The spins form alternating (010) layers, 3.8 Å apart.", "This is the lowest state found from 15 collinear starts. The list's distances and energies, per Fe, are from rougher runs with fewer k-points, on the structure relaxed from parallel spins. With the two compared states relaxed and with the full k-points, this state lies 85 meV per Fe below parallel spins. The list leaves out further states, from −46 up."]}}